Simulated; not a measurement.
{"formula": "Sc4RhZn3", "space_group": "P4/mmm", "property": "electric field gradients and quadrupole couplings", "method": {"name": "r²SCAN", "program": "dft", "known_error": "In our tests on 74 crystals, 83 quadrupole couplings of various elements lay typically 10% from the measured ones, and within 25% four times in five, though small ones can be far off."}, "notes": ["The gradients are for atoms at rest. Vzz is the tensor's principal value of largest size. A coupling is the size of eQVzz/h, for the isotope's tabulated quadrupole moment Q (Stone, IAEA, INDC(NDS)-0833, 2021). A site's number counts its element's sites in the structure's order."], "caution": "Some of these results are doubtful; see the notes after them.", "values": {"sites": {"Sc1": {"Vzz_1e21_V_per_m2": -0.19, "asymmetry": 0.0, "Vzz_axis": "along c (towards a neighbouring Sc)", "isotope": "45Sc", "quadrupole_coupling_size_MHz": 0.998, "highest_NQR_line_MHz": 0.214}, "Sc2": {"Vzz_1e21_V_per_m2": -0.14, "asymmetry": 0.0, "Vzz_axis": "along c", "isotope": "45Sc", "quadrupole_coupling_size_MHz": 0.764, "highest_NQR_line_MHz": 0.164}, "Rh": {"Vzz_1e21_V_per_m2": -2.23, "asymmetry": 0.0}, "Zn1": {"Vzz_1e21_V_per_m2": -0.34, "asymmetry": 0.0, "isotope": "67Zn", "quadrupole_coupling_size_MHz": 1.01, "highest_NQR_line_MHz": 0.304}, "Zn2": {"Vzz_1e21_V_per_m2": 0.58, "asymmetry": 0.0, "isotope": "67Zn", "quadrupole_coupling_size_MHz": 1.73, "highest_NQR_line_MHz": 0.518}}}, "structure": {"cell": {"a": 3.288, "c": 13.296}, "sites": [["Sc", "2g", 0, 0, 0.1178], ["Sc", "2g", 0, 0, 0.3723], ["Rh", "1c", 0.5, 0.5, 0], ["Zn", "1d", 0.5, 0.5, 0.5], ["Zn", "2h", 0.5, 0.5, 0.2464]], "relaxed_in": "r²SCAN", "starting_structure": "a guess, made by putting other elements into a known structure and scaling its cell"}, "ground_state": {"method": "r²SCAN", "program": "dft", "energy_above_hull_meV_per_atom": 8, "magnetic_order": "none"}, "notes_on_the_results": {"notes": ["At Rh, Zn1 and Zn2, a coarser mesh of k-points may change the gradient by up to a quarter, or by 0.04 × 10²¹ V/m² where it is small."]}, "run_times": {"this_property": ["r²SCAN single point with electric field gradients (8 atoms, 2,704 k-points): 9 s on 16 vCPUs (AMD EPYC).", "r²SCAN single point with electric field gradients (8 atoms, 1,350 k-points): 50 s on 4 vCPUs (Intel Xeon).", "Together these used 5.7 vCPU-minutes."]}}